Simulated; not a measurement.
{"formula": "Fr2TlMo3F12", "space_group": "R-3m", "property": "electric field gradients and quadrupole couplings", "method": {"name": "r²SCAN+U (U = 2.7 eV on Mo)", "program": "dft", "known_error": "In our tests on 74 crystals, none a known magnet or with a U, 83 quadrupole couplings lay typically 10% from the measured ones, but small ones can be far off, and in four salts with nearly degenerate d orbitals Fe's Mössbauer splittings were mostly 1.6 to 3 times too large."}, "notes": ["The gradients are for atoms at rest. Vzz is the tensor's principal value of largest size. A coupling is the size of eQVzz/h, for the isotope's tabulated quadrupole moment Q (Stone, IAEA, INDC(NDS)-0833, 2021). A site's number counts its element's sites in the structure's order.", "Spin–orbit coupling is left out, which can move the gradients at and beside Tl. In our tests it moved some heavy elements' by next to nothing, and Bi's in Bi₂Se₃ by over half.", "We haven't compared a gradient at Fr and Tl with measurement, so the known error doesn't cover it.", "The gradients are those of the magnetic state, whose order, uneven filling of the orbitals or slight distortion can give a site a gradient or an asymmetry that the structure's symmetry forbids. Where it makes a site's atoms differ, the largest is given. An NQR line leaves out the hyperfine field of that order, which would split it.", "The remaining notes are on the crystal's structure and ground state.", "Nearly all the compounds of Fr from which the hull is built are copies of like elements' compounds, so a missing competing phase is likelier than usual.", "The gap in r²SCAN+U may be too narrow, but a U on Mo or W can also open a gap in a crystal that is really a metal.", "r²SCAN+U can choose the wrong magnetic order, or give one to a crystal that really has none."], "caution": "The crystal's structure or ground state is in some doubt; see the notes after the results.", "values": {"sites": {"Fr": {"Vzz_1e21_V_per_m2": -9.03, "asymmetry": 0.07}, "Tl": {"Vzz_1e21_V_per_m2": 8.29, "asymmetry": 0.01}, "Mo": {"Vzz_1e21_V_per_m2": -11.0, "asymmetry": 0.21, "Vzz_axis": "towards a neighbouring F", "isotope": "95Mo", "quadrupole_coupling_size_MHz": 5.87, "highest_NQR_line_MHz": 1.75}, "F1": {"Vzz_1e21_V_per_m2": 10.2, "asymmetry": 0.36}, "F2": {"Vzz_1e21_V_per_m2": 7.38, "asymmetry": 0.13}}}, "structure": {"cell": {"a": 7.857, "c": 19.569}, "sites": [["Fr", "6c", 0, 0, 0.3824], ["Tl", "3a", 0, 0, 0], ["Mo", "9d", 0.5, 0, 0.5], ["F", "18h", 0.1303, 0.8697, 0.1538], ["F", "18h", 0.1494, 0.8506, 0.7304]], "relaxed_in": "r²SCAN+U (U = 2.7 eV on Mo)", "starting_structure": "a guess, made by putting other elements into another crystal's structure, with its cell estimated from like compounds, by learned potentials and a fit to DFT's volumes"}, "ground_state": {"method": "r²SCAN+U", "program": "dft", "energy_above_hull_meV_per_atom": 3, "magnetic_order": "ferrimagnetic", "kind_of_order_is_decided_in_this_method": false}, "notes_on_the_results": {"notes": ["By Löwdin's projections, Mo's d orbitals hold 4.07 electrons, and dxy + dx²−y² − (dxz + dyz)/2 − dz² is −0.10, with z along the axis of Vzz. These counts move charge from anions to cations, so they compare only between sites with like neighbours, and to about 0.03 electron. A positive imbalance makes Vzz more positive, but uneven p orbitals, which aren't counted, often outweigh it.", "The remaining notes are on the crystal's structure and ground state.", "The magnetic order is undecided, since the lowest states are too close to rank with confidence.", "The gap depends on the order: in r²SCAN+U and on the same k-points, another state, with opposed spins and no net moment, has a gap that is 0.36 eV wider.", "In its magnetic order, a distortion strains the crystal by up to 0.3% and shifts atoms by up to 0.02 Å, which is averaged out in the structure that is given."]}, "run_times": {"this_property": ["r²SCAN+U single point with electric field gradients (18 atoms, 128 k-points, spin-polarised): 59 s on 16 vCPUs (Intel Xeon).", "r²SCAN+U single point (18 atoms, 128 k-points, spin-polarised): 74 s on 16 vCPUs (Intel Xeon).", "Together these used 35 vCPU-minutes."]}}